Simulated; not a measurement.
{"formula": "Fe3IrPt4", "space_group": "Pmma", "property": "Bader charges", "method": {"name": "r²SCAN, with Bader's analysis of the density", "program": "our DFT code", "known_error": "In our tests on over 100 crystals, our DFT code's and VASP's mean charges of an element differed by 0.01 e in the median, and by about 0.3 e at most, in perchlorates, where our DFT code's match a calculation with all the electrons."}, "notes": ["Sites are numbered by element in the order of the structure's list, and are given only where an element's atoms differ by 0.05 e or more.", "A Bader charge is not an oxidation state: in a salt it's usually smaller, and in an alloy it also counts how the atoms share the space.", "Our own script averages the atoms' charges, and gives any maximum of the density on a bond between two like atoms of a non-metal or metalloid to those atoms.", "Electrons between the atoms, as in an electride, count as an atom's unless the density has a maximum there.", "The values leave out spin–orbit coupling.", "The remaining notes are on the crystal's structure and ground state.", "r²SCAN puts the magnetic metals Cr, Fe and Co too low in energy beside many of their compounds, so one that has been made can seem unstable, most of all where that element is among its competing phases.", "r²SCAN can give a metal moments that are too large, or that the real one lacks, and can choose the wrong order."], "structure": {"cell": {"a": 8.869, "b": 5.41, "c": 4.718}, "sites": [["Fe", "2a", 0, 0, 0], ["Fe", "2e", 0.25, 0, 0.3293], ["Fe", "2f", 0.25, 0.5, 0.3224], ["Ir", "2b", 0, 0.5, 0], ["Pt", "4h", 0, 0.2487, 0.5], ["Pt", "4k", 0.25, 0.2517, 0.8373]], "relaxed_in": "r²SCAN", "starting_structure": "a calculated one from the Alexandria database"}, "values": {"mean_charges_e": {"Fe": 0.82, "Ir": -0.19, "Pt": -0.57}, "charges_of_unlike_sites_e": {"Fe1": 0.82, "Fe2": 0.79, "Fe3": 0.86}, "mean_basin_volumes_Å3": {"Fe": 10.0, "Ir": 15.7, "Pt": 16.9}}, "ground_state": {"method": "r²SCAN", "program": "our DFT code", "energy_above_hull_meV_per_atom": 45, "magnetic_order": "ferromagnetic"}, "run_times": {"this_property": ["Our DFT code, r²SCAN single point with Bader charges (16 atoms, 392 k-points, spin-polarised): 90 s on 16 vCPUs (Intel Xeon)."]}}